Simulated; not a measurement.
{"formula": "K2Ni2US4", "space_group": "C2/m", "property": "relaxed structure and formation energy", "method": {"name": "r²SCAN", "program": "dft", "known_error": "On compounds of Pa to Cm in our tests, with or without rVV10, it missed over 50 measured formation enthalpies by 0.07 to 0.08 eV per atom and 147 volumes by 2.2% on average. Its competing phases and elements may have used any of our builds. Put on one zero, their energies agreed within 0.13 meV per atom in nine of ten, but about one magnetic run in fifty ended in another state."}, "notes": ["A learned potential took the relaxation's first steps, and DFT finished it. No distortion of lower symmetry was looked for, except any that an order of spins or orbitals brings, so the crystal may be unstable against one.", "The values with spin–orbit coupling rest on a further run, with no atom moved and the spins started along c. All the others leave it out. With Pa to Cm we haven't tested the coupling's effect on the formation energy against measurement, and it can differ much between functionals and between programs.", "The hull is built from a list of measured and predicted phases of these elements, in the same method. Most of those were relaxed by a learned potential and then loosely by DFT, which in a few left the potential's cell as it was.", "In our tests the cohesive energies of 22 transition metals missed by 0.4 eV per atom on average, and a compound carries its elements' errors in proportion.", "In our tests the cohesive energies of Th to Cm missed by up to 1 eV per atom.", "The states at the Fermi level are averaged over about 0.1 eV.", "A label such as S1 counts that element's sites, in the structure's order.", "The formation energy is relative to bcc K, ferromagnetic fcc Ni, α-U and orthorhombic S₈.", "Our list of phases has no other structure of this formula, so none was compared.", "A partly filled 5f shell has several states in r²SCAN, and a calculation can end in one that is up to 0.1 eV per atom above the lowest, with another gap and another ranking of the magnetic orders. In our tests, r²SCAN's volumes for metals with moments on uranium ran from 4% too small to 7% too large.", "The moments on uranium are the spins alone, without the orbital moment, which opposes the spin and is usually as large or larger. The real moments on uranium, and their order, may be quite different, and in many such metals they vanish.", "Uranium has no stable isotope, so this crystal is radioactive.", "DFT can miss strong correlation in the 5f bands of uranium, so the real states at the Fermi level may be quite different.", "r²SCAN can give a metal moments that are too large, or that the real one lacks, and can choose the wrong order."], "caution": "Some of these results are doubtful; see the notes after them.", "values": {"formation_energy_eV_per_atom": -1.261, "energy_above_hull_meV_per_atom": 38, "cohesive_energy_eV_per_atom": 4.4, "band_gap_eV": 0.0, "states_at_fermi_level_per_eV_per_atom": 0.43, "unenhanced_sommerfeld_coefficient_mJ_per_K2_per_mol_of_atoms": 1.01, "density_g_per_cm3": 4.87, "volume_Å3_per_atom": 21.3, "magnetic_order": "ferrimagnetic", "kind_of_order_is_decided_in_this_method": false, "net_moment_μB_per_formula_unit": 0.0, "formation_energy_with_spin_orbit_eV_per_atom": -1.266, "band_gap_with_spin_orbit_eV": 0.0, "states_at_fermi_level_with_spin_orbit_per_eV_per_atom": 0.44, "dimensions_of_bonding": 3, "is_polar": false, "nearest_neighbours_Å": {"Ni–S": 2.29, "U–S": 2.67, "K–S": 3.16}, "neighbours": {"K": "7 S at 3.16 to 3.42 Å", "Ni": "4 S (1 at 2.29 and 3 at 2.30 Å), 2 Ni at 2.65 Å and 2 U at 3.21 Å [NiS₄ tetrahedron]", "U": "6 S (2 at 2.67 and 4 at 2.70 Å) and 4 Ni at 3.21 Å [US₆ octahedron]", "S1": "3 Ni at 2.30 Å, 1 U at 2.67 Å and 3 K (2 at 3.16 and 1 at 3.42 Å)", "S2": "1 Ni at 2.29 Å, 2 U at 2.70 Å and 4 K (2 at 3.20 and 2 at 3.34 Å)"}, "shortest_distances_of_other_pairs_Å": {"K–Ni": 3.51, "K–K": 3.6, "U–U": 3.83}, "lowest_mixture_of_other_formulas": [{"formula": "K2US3", "space_group": "C2/m", "share_of_atoms": 0.333, "formation_energy_eV_per_atom": -1.766, "structure_is_by_analogy": true}, {"formula": "KNiUS3", "space_group": "Cmcm", "share_of_atoms": 0.333, "formation_energy_eV_per_atom": -1.48, "structure_is_from": "Alexandria"}, {"formula": "K2Ni3S4", "space_group": "Fddd", "share_of_atoms": 0.25, "formation_energy_eV_per_atom": -0.868, "structure_is_from": "the Materials Project"}, {"formula": "Ni", "share_of_atoms": 0.083}], "energy_above_that_mixture_meV_per_atom": 38}, "structure": {"cell": {"a": 13.983, "b": 3.83, "c": 7.601, "beta": 109.59}, "sites": [["K", "4i", 0.1359, 0, 0.5603], ["Ni", "4i", 0.3174, 0, 0.0105], ["U", "2a", 0, 0, 0], ["S", "4i", 0.2015, 0, 0.1656], ["S", "4i", 0.4758, 0, 0.2328]], "relaxed_in": "r²SCAN", "before_relaxation": {"source": "a calculated one from the Alexandria database", "space_group": "C2/m", "cell": {"a": 13.886, "b": 3.819, "c": 7.61, "beta": 109.2}, "sites": [["K", "4i", 0.1371, 0, 0.5634], ["Ni", "4i", 0.3198, 0, 0.01], ["U", "2a", 0, 0, 0], ["S", "4i", 0.199, 0, 0.1617], ["S", "4i", 0.478, 0, 0.2312]]}}, "notes_on_the_results": {"notes": ["Another order lies about as low in the rougher runs, and the net moment is small, so the kind of order isn't decided.", "Through its 4 S, Ni shares edges with 2 Ni and 2 U, and corners with 2 Ni (Ni–S–Ni 113°) and 1 U. Through its 6 S, U shares edges with 4 Ni and 2 U, and corners with 2 Ni. That count leaves out K."]}, "run_times": {"relaxation_and_ground_state": ["The learned potential PET-OMat, first guess at the structure, which DFT may not use (9 atoms): 8 s on 4 vCPUs (Intel Xeon).", "r²SCAN single point (9 atoms, 60 k-points, spin-polarised): 31 s on 4 vCPUs (AMD EPYC).", "r²SCAN single point (18 atoms, 120 k-points, spin-polarised, light settings): 68 s on 16 vCPUs (AMD EPYC).", "r²SCAN relaxation, 2 runs (spin-polarised): 2.2 min (9 atoms, 200 k-points, 7 steps) and 2.2 min (18 atoms, 120 k-points, 3 steps) on 16 vCPUs.", "r²SCAN single point (9 atoms, 225 k-points, light settings): 11 s on 4 vCPUs (AMD EPYC).", "r²SCAN single point, 22 runs (spin-polarised): from 8 s (9 atoms, 240 k-points, light settings) to 52 s (18 atoms, 120 k-points, light settings) on 16 vCPUs, summing to 8.3 min.", "r²SCAN single point with band energies, 2 runs (9 atoms, 648 k-points, spin-polarised): 36 s (bands at 22 k-points) and 75 s (bands at 325 k-points) on 16 vCPUs (Intel Xeon).", "r²SCAN single point with density of states (9 atoms, 108 k-points, 864-point k-mesh for the density of states, spin-polarised): 14 s on 16 vCPUs (Intel Xeon).", "r²SCAN+SOC single point with density of states (9 atoms, 108 k-points, 864-point k-mesh for the density of states): 36 s on 16 vCPUs (AMD EPYC).", "Together these used 4.5 vCPU-hours."]}}